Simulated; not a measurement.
{"material": "amorphous SiO₂/largely crystalline HfO₂ with an oxide layer of 75% Ti and 25% In", "family": "dipole layers between amorphous silica and largely crystalline hafnia", "design": {"dopant": "In", "codopant": "Ti", "share": 75}, "added_cations_1e14_per_cm2": {"In": 1.81, "Ti": 5.44}, "method": "Learned potentials made this structure. NEP89 quenched the two films, and PET-MAD relaxed them, and then, with every mass set to 25 u, melted the middle of the stack at 5000 K, held it at 3200 K for 4.5 ps, cooled it to 1400 K in 9 ps and then to 100 K, and relaxed it. r²SCAN at 500 eV (PAW, Γ point, dipole correction) then relaxed it for up to 12 steps, towards 0.12 eV/Å. Atoms tagged 0 stayed where the potentials put them, and those tagged 2 moved as one body. The undoped stacks' and crystalline oxides' values were calculated beforehand in the DFT code, with the same PAW files. A threshold shift is the vacuum step of a blank, which is the same stack with a layer of HfO₂, less this stack's.", "check_against_measurements": "This method missed its check: for six elements, differences between mean shifts were 0.32 V off, where 0.25 was allowed and predicting no change gives 0.44. That supports a large change's direction, and not its size. The other quantities are unchecked. No measured shift was compared for In. Measured with Ti alone, in other stacks: about +0.25 V for 1 nm of its oxide (Maeng et al., Applied Physics Letters 96, 082905, 2010).", "limits": "There is no silicon channel, gate metal or fixed charge, and the layer was put at the interface by hand. The potentials have no explicit long-range electrostatics. PET-MAD's energies favour large dipoles more than r²SCAN's do, so it probably exaggerates differences between layers. The slab's free faces can set its gap. The melt's height is fixed by an assumed volume for each oxide, which the added thickness mostly repeats.", "note": "This is one small glass. Its step scatters from glass to glass by 0.6 to 1.2 V, depending on the layer, so only the mean of many is a prediction. A state's shares are as the DFT code divides it among the atoms, and another division would give other shares.", "zero_of_the_shifts": "The blank only adds HfO₂ to HfO₂, which should shift nothing, yet its vacuum step lies 0.26 ± 0.05 V from that of the stack with no layer, for an unknown cause. So the zero of these shifts is unsure by about that much, and those from the blank were mostly more negative than the measured ones. This layer's mean shift is negative from the blank and positive from the stack with no layer, so the calculation doesn't show which way it moves a threshold.", "threshold_shift_of_all_cells_V": {"mean": -0.133, "standard_error": 0.06, "cells": 127, "mean_from_the_stack_with_no_layer": 0.128}, "r2SCAN": {"vacuum_step_hafnia_less_silica_eV": -0.581, "slab_gap_eV": 3.137, "highest_filled_state_shares": {"Si": 0.0, "O": 0.96, "Hf": 0.04, "Ti": 0.0, "In": 0.0}, "lowest_empty_state_shares": {"Si": 0.01, "O": 0.2, "Hf": 0.0, "Ti": 0.78, "In": 0.0}, "threshold_shift_V": -1.336, "largest_force_left_eV_per_angstrom": 0.088, "dopants": {"In": {"effective_coordination_number": 5.18, "oxygen_bond_angstrom": 2.145, "share_of_its_oxygens_on_Si": 0.18, "share_of_its_oxygens_on_Hf": 0.82}, "Ti": {"effective_coordination_number": 4.06, "oxygen_bond_angstrom": 1.853, "share_of_its_oxygens_on_Si": 0.25, "share_of_its_oxygens_on_Hf": 0.5}}, "Si_O_Si_bridges": 45, "oxygens_on_one_Si": 6, "O_O_bonds": 0}, "structure_from_the_learned_potentials": {"cell_angstrom": [10.5, 10.5, 29.0], "elements": "Si Si O O Si O Si O O O O O Si O O O Si O O O O Si O O Si O O O O O Si O O O O O O Si O O Si O O O Si O O O O O O Si O Si O O O Si O Si Si O Si Si Si Si Si O Si O Si O O O O Hf O Hf O O Hf O O Hf Hf Hf O Hf Hf O Hf O O O O O O O O Hf Hf O O O Hf Hf O Hf O O O O O Hf O O Hf Hf O O O Hf O O O O O Hf O O O Hf Hf O O O O Hf Hf Hf O O O O O O Ti O O O O Ti Ti O O O In Ti Ti Ti O In O O O O O", "tags": "11101100101010010100111100111001100011101110011100100000011110100000011022212222111112112111122221212221221222112112221111211121112221221121212111111111111111111111111", "positions_angstrom": [[0.97, 7.15, 12.548], [8.228, 4.716, 12.676], [6.718, 4.142, 12.506], [8.092, 8.083, 7.794], [0.254, 2.979, 9.101], [9.894, 7.731, 12.368], [3.524, 4.917, 7.819], [3.116, 3.634, 6.875], [3.286, 10.339, 10.833], [4.098, 6.416, 5.327], [4.064, 4.54, 11.857], [0.769, 2.7, 5.898], [3.142, 9.498, 12.233], [2.774, 8.664, 6.297], [2.64, 6.227, 7.46], [7.513, 1.148, 9.815], [5.498, 5.743, 5.959], [8.255, 3.389, 10.347], [1.29, 6.825, 5.371], [4.812, 10.078, 5.891], [5.507, 9.291, 10.048], [3.376, 5.632, 10.866], [10.485, 4.52, 9.685], [4.848, 2.685, 13.586], [6.309, 0.128, 6.085], [5.06, 5.32, 7.466], [6.944, 7.553, 11.547], [1.944, 6.23, 11.502], [3.24, 4.809, 9.435], [6.863, 2.955, 7.529], [2.055, 2.389, 6.854], [5.095, 1.497, 9.362], [4.533, 8.627, 12.405], [10.346, 6.828, 7.713], [1.585, 2.335, 8.412], [8.13, 5.674, 8.807], [1.591, 5.794, 17.957], [7.461, 0.424, 11.282], [8.524, 1.336, 12.187], [6.619, 6.899, 5.903], [9.244, 2.547, 11.391], [10.456, 2.064, 10.425], [9.374, 7.688, 10.011], [3.594, 10.123, 8.326], [2.75, 7.057, 6.066], [9.445, 3.601, 12.604], [8.632, 5.655, 11.375], [8.298, 9.575, 11.305], [6.418, 1.572, 5.326], [9.166, 7.465, 5.472], [6.1, 0.51, 12.173], [3.431, 10.082, 6.72], [10.021, 4.987, 5.961], [7.791, 7.989, 6.186], [2.642, 0.963, 6.356], [6.151, 4.342, 5.352], [6.517, 0.387, 7.67], [5.424, 8.045, 11.144], [1.837, 8.577, 12.518], [4.419, 10.494, 9.653], [5.147, 4.213, 13.029], [9.66, 3.036, 7.881], [8.883, 4.831, 9.98], [9.029, 7.041, 8.633], [10.364, 6.546, 6.102], [6.956, 3.012, 5.895], [6.589, 1.735, 8.556], [8.534, 3.008, 5.499], [9.867, 3.431, 6.306], [9.786, 4.46, 16.127], [8.588, 7.984, 11.402], [7.341, 9.453, 5.633], [6.076, 7.539, 23.668], [8.468, 9.288, 21.66], [3.268, 0.538, 23.615], [5.692, 4.052, 18.243], [5.747, 2.289, 21.857], [9.885, 0.535, 22.146], [6.075, 0.539, 23.668], [3.218, 9.29, 21.658], [0.444, 7.506, 18.364], [9.522, 2.44, 17.819], [9.647, 7.616, 20.036], [3.006, 2.339, 19.513], [0.395, 4.14, 18.354], [7.219, 9.288, 23.245], [3.209, 0.194, 13.365], [8.318, 2.228, 19.531], [4.634, 7.539, 22.141], [1.909, 7.53, 19.812], [2.983, 9.321, 19.534], [4.433, 2.38, 18.031], [7.085, 9.202, 17.665], [5.747, 5.788, 21.856], [3.218, 2.29, 21.659], [0.826, 0.535, 23.671], [3.218, 5.792, 21.659], [1.608, 9.228, 17.98], [8.516, 4.039, 23.62], [8.185, 5.843, 19.592], [1.971, 5.786, 23.246], [6.075, 4.04, 23.67], [0.496, 9.287, 21.858], [4.413, 5.742, 18.037], [7.221, 5.788, 23.246], [1.971, 2.286, 23.246], [1.878, 0.556, 19.639], [7.22, 2.287, 23.246], [0.826, 4.036, 23.674], [3.266, 4.038, 23.614], [8.223, 9.699, 14.472], [1.501, 2.43, 18.066], [8.468, 2.29, 21.662], [5.673, 7.504, 18.289], [4.336, 0.502, 19.997], [3.268, 7.539, 23.617], [9.883, 7.536, 22.146], [4.635, 4.039, 22.142], [10.2, 10.421, 15.893], [2.061, 0.781, 16.253], [7.138, 0.522, 19.763], [3.013, 5.774, 19.51], [0.496, 5.786, 21.859], [4.364, 9.385, 17.849], [0.689, 6.304, 13.917], [7.13, 3.995, 19.668], [0.495, 2.287, 21.861], [8.671, 8.89, 16.276], [9.654, 3.955, 20.0], [7.101, 7.648, 19.779], [0.827, 7.536, 23.671], [1.972, 9.285, 23.245], [9.884, 4.036, 22.147], [9.609, 5.852, 18.263], [8.517, 7.539, 23.621], [8.517, 0.537, 23.619], [4.414, 7.612, 19.913], [8.262, 9.339, 19.579], [4.635, 0.54, 22.143], [0.626, 0.559, 18.017], [5.746, 9.289, 21.855], [9.694, 0.623, 19.884], [8.468, 5.79, 21.661], [6.851, 5.9, 18.028], [6.726, 4.104, 16.267], [9.614, 9.303, 18.081], [4.318, 9.107, 15.956], [10.411, 7.583, 16.254], [5.016, 5.362, 14.119], [8.341, 5.539, 14.022], [5.325, 7.614, 16.132], [8.3, 3.125, 16.422], [1.518, 10.296, 14.994], [1.87, 4.098, 19.822], [4.484, 6.827, 10.595], [0.458, 0.544, 13.598], [6.48, 5.968, 15.335], [9.296, 0.612, 14.258], [4.949, 0.899, 13.578], [9.832, 6.097, 15.247], [7.071, 2.221, 17.787], [5.66, 0.641, 18.278], [2.733, 8.83, 15.244], [5.222, 0.041, 15.168], [4.405, 4.049, 19.993], [8.139, 7.047, 15.812], [8.448, 2.07, 15.028]]}, "structure_after_r2SCAN": {"cell_angstrom": [10.5, 10.5, 29.0], "elements": "Si Si O O Si O Si O O O O O Si O O O Si O O O O Si O O Si O O O O O Si O O O O O O Si O O Si O O O Si O O O O O O Si O Si O O O Si O Si Si O Si Si Si Si Si O Si O Si O O O O Hf O Hf O O Hf O O Hf Hf Hf O Hf Hf O Hf O O O O O O O O Hf Hf O O O Hf Hf O Hf O O O O O Hf O O Hf Hf O O O Hf O O O O O Hf O O O Hf Hf O O O O Hf Hf Hf O O O O O O Ti O O O O Ti Ti O O O In Ti Ti Ti O In O O O O O", "tags": "11101100101010010100111100111001100011101110011100100000011110100000011022212222111112112111122221212221221222112112221111211121112221221121212111111111111111111111111", "positions_angstrom": [[1.212, 7.432, 12.466], [8.52, 4.96, 12.74], [6.995, 4.423, 12.614], [8.092, 8.083, 7.794], [0.274, 3.017, 9.085], [10.124, 7.944, 12.242], [3.524, 4.917, 7.819], [3.116, 3.634, 6.875], [3.409, 10.491, 10.822], [4.098, 6.416, 5.327], [4.33, 4.86, 11.895], [0.769, 2.7, 5.898], [3.388, 9.715, 12.248], [2.774, 8.664, 6.297], [2.64, 6.227, 7.46], [7.566, 1.267, 9.802], [5.498, 5.743, 5.959], [8.346, 3.488, 10.436], [1.29, 6.825, 5.371], [4.812, 10.078, 5.891], [5.626, 9.434, 9.987], [3.57, 5.823, 10.827], [10.538, 4.578, 9.615], [5.06, 3.088, 13.654], [6.309, 0.128, 6.085], [5.06, 5.32, 7.466], [7.121, 7.723, 11.494], [2.156, 6.492, 11.427], [3.348, 4.894, 9.462], [6.863, 2.955, 7.529], [2.055, 2.389, 6.854], [5.1, 1.573, 9.304], [4.73, 8.774, 12.354], [10.346, 6.828, 7.713], [1.585, 2.335, 8.412], [8.13, 5.674, 8.807], [2.242, 6.431, 17.927], [7.616, 0.615, 11.303], [8.668, 1.521, 12.229], [6.619, 6.899, 5.903], [9.399, 2.716, 11.447], [10.545, 2.159, 10.45], [9.425, 7.813, 9.93], [3.594, 10.123, 8.326], [2.75, 7.057, 6.066], [9.686, 3.785, 12.623], [8.849, 5.798, 11.354], [8.457, 9.767, 11.296], [6.418, 1.572, 5.326], [9.166, 7.465, 5.472], [6.24, 0.75, 12.151], [3.431, 10.082, 6.72], [10.021, 4.987, 5.961], [7.791, 7.989, 6.186], [2.642, 0.963, 6.356], [6.151, 4.342, 5.352], [6.517, 0.387, 7.67], [5.593, 8.195, 11.079], [2.055, 8.85, 12.539], [4.475, 10.564, 9.602], [5.419, 4.597, 13.09], [9.66, 3.036, 7.881], [8.954, 4.901, 9.992], [9.029, 7.041, 8.633], [10.364, 6.546, 6.102], [6.956, 3.012, 5.895], [6.589, 1.735, 8.556], [8.534, 3.008, 5.499], [9.867, 3.431, 6.306], [10.308, 5.019, 16.121], [8.756, 8.181, 11.35], [7.341, 9.453, 5.633], [6.803, 8.195, 23.64], [9.196, 9.944, 21.633], [3.996, 1.194, 23.588], [6.344, 4.686, 18.258], [6.474, 2.945, 21.829], [10.612, 1.191, 22.118], [6.803, 1.195, 23.64], [3.946, 9.946, 21.631], [1.087, 8.137, 18.313], [10.155, 3.064, 17.796], [10.336, 8.241, 20.008], [3.677, 2.977, 19.489], [1.064, 4.764, 18.32], [7.947, 9.944, 23.218], [3.523, 0.454, 13.329], [8.985, 2.871, 19.523], [5.361, 8.195, 22.114], [2.568, 8.173, 19.762], [3.624, 9.961, 19.525], [5.089, 3.004, 18.017], [7.648, 9.824, 17.647], [6.474, 6.444, 21.828], [3.945, 2.946, 21.631], [1.554, 1.191, 23.644], [3.945, 6.448, 21.631], [2.198, 9.899, 17.974], [9.244, 4.696, 23.592], [8.868, 6.478, 19.575], [2.699, 6.442, 23.218], [6.803, 4.696, 23.642], [1.224, 9.943, 21.83], [5.059, 6.372, 18.018], [7.948, 6.444, 23.219], [2.698, 2.942, 23.218], [2.552, 1.208, 19.629], [7.948, 2.944, 23.219], [1.553, 4.693, 23.646], [3.994, 4.694, 23.587], [8.706, 10.2, 14.484], [2.162, 3.043, 18.027], [9.195, 2.946, 21.634], [6.32, 8.121, 18.276], [5.026, 1.132, 19.964], [3.995, 8.195, 23.59], [10.611, 8.192, 22.119], [5.362, 4.696, 22.114], [10.68, 11.002, 15.895], [2.596, 1.378, 16.086], [7.83, 1.154, 19.744], [3.671, 6.422, 19.487], [1.223, 6.442, 21.832], [4.943, 9.979, 17.831], [1.011, 6.656, 13.872], [7.824, 4.623, 19.654], [1.223, 2.943, 21.834], [9.21, 9.417, 16.26], [10.352, 4.598, 19.968], [7.768, 8.284, 19.763], [1.555, 8.192, 23.643], [2.7, 9.941, 23.218], [10.611, 4.692, 22.119], [10.252, 6.479, 18.209], [9.244, 8.195, 23.593], [9.244, 1.193, 23.591], [5.085, 8.256, 19.896], [8.912, 9.952, 19.577], [5.363, 1.196, 22.116], [1.22, 1.214, 18.064], [6.473, 9.945, 21.828], [10.4, 1.257, 19.826], [9.195, 6.447, 21.634], [7.504, 6.526, 18.045], [7.274, 4.71, 16.277], [10.198, 9.858, 18.042], [4.763, 9.618, 15.975], [10.916, 8.137, 16.183], [5.371, 5.815, 14.116], [8.72, 5.866, 14.023], [5.857, 8.177, 16.105], [8.853, 3.713, 16.422], [1.966, 10.79, 14.978], [2.546, 4.733, 19.776], [4.67, 6.997, 10.468], [0.866, 1.011, 13.551], [6.894, 6.495, 15.252], [9.748, 1.136, 14.291], [5.188, 1.31, 13.562], [10.241, 6.623, 15.246], [7.7, 2.848, 17.81], [6.317, 1.238, 18.258], [3.16, 9.303, 15.315], [5.613, 0.542, 15.124], [5.085, 4.698, 19.975], [8.6, 7.604, 15.679], [8.91, 2.614, 15.056]]}, "run_times": ["melt and quench of 2 cells with the learned potential PET-MAD, 64 runs (167 atoms): 2,274 to 6,223 s each on 4 vCPUs (AMD EPYC, Intel Xeon).", "r²SCAN relaxation, 128 runs (167 atoms): 106 to 886 s each on 16 vCPUs (AMD EPYC, Intel Xeon).", "HSE06 single point, 4 runs (167 atoms): 436 to 831 s each on 16 vCPUs (AMD EPYC, Intel Xeon)."]}